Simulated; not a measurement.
{"film": "amorphous In–Ga–Zn oxide (In:Ga:Zn = 3:1:1)", "defect": "one added H", "series": "Added H atoms in amorphous In–Ga–Zn oxide (In:Ga:Zn = 3:1:1), from site to site", "method": "Plane-wave PAW DFT in our DFT code, at the one k-point (¼, ¼, ¼) and at the film's own fixed lattice. r²SCAN found the structures, with the middle of a smooth cutoff at 330 eV in the searches and then at 540 eV. HSE06, DD-PBE0 and HISS are single points at those structures, at 510 eV. DD-PBE0 has 1/ε∞ = 0.26 of exact exchange, by the film's calculated ε∞, and HISS is a double range-separated hybrid. An even number of electrons was relaxed without spin, and then tested for a lower magnetic state in r²SCAN, but in the hybrids only at saddles with a narrow gap. \"HSE06, relaxed\" is no single point, but has each structure converged again in HSE06. At each charge DFT relaxed starting structures about the site, and for a full shell that stayed there a learned potential proposed more. The lowest form at the site was taken, which needn't be the lowest in the cell. Where hops were searched, it then settled, step by step, into any lower minimum that it reaches with its electrons kept, either over less than 0.2 eV or, if that minimum is no hop away, by a way no higher than its lowest hop. Values are for the settled form unless they say otherwise. H was searched throughout one sphere, of radius 3.5 Å about an O, so its forms lie at different places. At +1 it's a hydroxyl. At −1 it was searched as H⁻ on metal, and separately as a hydroxyl beside two electrons that metals trap within 4.2 Å of the H, and a level takes the lower of those in each method unless it says otherwise. That second search mostly began by drawing two metals together as the O between them made way. It had no learned potential, hops or settling, so how fast its form arises is unknown, and charge 0 wasn't started from it. A hop moves an O or H by over 1.5 Å to another site, or changes what an H is bonded to. It keeps any trapped electrons at every minimum and saddle on its way, and in r²SCAN has a barrier back of at least 0.15 eV. Its barrier is r²SCAN's highest saddle over the start, with no zero-point energy or correction for images. Where it has several, those within 0.1 eV of that one were tested too, and some lower ones, as where its prefactor is large. Its rate adds the waiting time over any of them that lengthens the wait by a quarter or more in some method. An untested one may still be the slowest. A rate is along that one way, and counts no time in any minimum but the start. A hop's end may fall further. A single hop may be undone, so these aren't the activation energies of diffusion. Climbing-image nudged elastic bands (NEBs) ran towards the likeliest neighbouring minima. A saddle was sought at each hump, and any that converged was relaxed down both sides, until saddles, or NEBs with no hump, joined the two ends, or a few rounds had run. The lowest hops found are given, with each sort of end in turn. Rates are from harmonic transition-state theory with quantum modes and no thermal expansion, times Skodje and Truhlar's tunnelling factor for a parabolic barrier. A prefactor is one saddle's rate divided by exp(−barrier/kT), so it includes the zero-point energy, which the barrier leaves out. Every method's rate has r²SCAN's prefactor, in which any other mode within 15 cm⁻¹ of zero counts as 15. The modes are the whole cell's, at the lower cutoff. Structures and charges are r²SCAN's. In, Ga and Zn count as bonded to O within 2.65, 2.35 and 2.5 Å, and to H within 2.45, 2.2 and 2.25. A bond to O is broken or made if it passes that by 0.15 Å on both sides. Coordinates are in Å from the O, the vacant site, the H or the middle of two H.", "film's_making": "The film is modelled by 8 cubic, periodic and stoichiometric cells of 168 atoms, with no surface and no hydrogen of their own. A learned potential cooled each from a melt, at 10 K/ps from 1,900 to 700 K, at no pressure. r²SCAN relaxed the cells to zero pressure, though a cube keeps a shear stress of about 1 GPa, and aged them: it put a vacancy (neutral, and +2) or a proton at each O, or a hydride beside each metal atom, relaxed, undid that and relaxed again, and kept any form that was over 0.04 eV lower with no O–O or metal–metal bond. A wider search can still find lower ones. A sputtered or ALD film isn't made so, and its structure may differ.", "known_errors": "At 34 sites r²SCAN's search was repeated with twice the effort and another seed. Of their 50 lowest barriers, 37 stayed within 0.05 eV. The rest moved by a median of 24%, and three several-fold, mostly as the defect began in another form. At the full cutoff and with opposite finite differences, 12 hops' r²SCAN prefactors moved by 0.08 of a decade (root mean square; 20%), but the harmonic approximation itself wasn't tested. Converged again in cells eight times as large, in r²SCAN at the lower cutoff, 61 barriers moved by 0.10 eV (root mean square; 12% of their mean), and most where the defect rearranges the film widely. Nine more had saddles whose filled level lay over r²SCAN's conduction edge or within 0.3 eV of it, and at least four of those ionised. Even with their electrons kept at the defect, the nine fell by 25% on average (17% in HSE06 at those structures), and two by over 75%. At the same structures, 31 r²SCAN barriers differed in VASP by 0.05 eV (root mean square; 6%). Against the RPA at the same structures, 36 barriers of defects with H were on average 12% lower in r²SCAN, and 7 to 8% in HSE06 and DD-PBE0, while HISS's scattered by 12%. For 24 of bare vacancies, the root mean square difference was 5% in HSE06 and DD-PBE0, 10% in r²SCAN and 14% in HISS. ", "lab_check": "We found no measurement of single hops in a film, or of H⁻'s, so only H⁺'s long-range diffusion was tested. For H⁺ in crystalline In₂O₃, HSE06's diffusivity at 450 °C was 6 times the measured one, within our bar of 30 times, but its activation energy was 44% (0.21 eV) too high, which misses our bar of 25%. In amorphous InGaZnO₄, HSE06's diffusivity (a geometric mean of eight cells) was off from four measured ones by a factor of 12 (from the logarithms' root mean square), within the bar of 30, being about 12 times too low at 100 °C and 19 times too high at 400. Its activation energy was 54% (0.44 eV) over the slope through those four, which misses the bar of 25%, and the other methods' were 46 to 68% over. The search was widened after the first comparison, in which HSE06 had a factor of 14 and 61%. The four are from one study, by way of a later paper's figure, of films rich in H whose ratio we took to be 1:1:1, and don't lie on one line: deuterium's slope up to 200 °C is 0.89 eV, and H's from 300 °C is 1.29. In crystalline ZnO, where we set no bar as measured slopes disagree, HSE06's diffusivity at 300 °C was about 85 times two measured ones, which traps may lower. Models of films' anneals and transistors' drift that were built on like calculations have missed their tests against measurements.", "cell": {"atoms": "In42 Ga14 Zn14 O98", "side_Å": 13.01, "film's_density_g/cm³": 6.27}, "site": "cell 1, site 127, an O that was chosen at random, apart from its cell's others", "charges": [{"charge": "+1", "start": {"hydrogen_is": "a hydroxyl", "hydrogen": [{"nearest_O_Å": 0.977, "next_O_Å": 2.17, "between_those_O_Å": 3.09, "nearest_O's_metals": "In at 2.28 Å (6 O), In at 2.30 Å (6 O), In at 2.31 Å (6 O)", "Bader_charge_e": 0.58}]}, "search": "19 relaxations at neighbouring places, 25 NEBs and 27 saddles", "hops": [{"hop": "the proton moves to another O", "saddles_on_the_way": 1, "H_moves_Å": [2.21], "film's_change": {"furthest_move": "O by 0.58 Å", "move_over_0.5_Å": "1 O", "bonds_made": "1 Ga–O"}, "saddle": {"its_unstable_mode_moves_most": "H", "hydrogen": [{"nearest_O_Å": 1.212, "next_O_Å": 1.28, "between_those_O_Å": 2.48, "nearest_O's_metals": "In at 2.22 Å (6 O), In at 2.23 Å (6 O), In at 2.26 Å (6 O)", "Bader_charge_e": 0.6}], "atoms_within_3.5_Å_of_the_moving_H_xyz": "H 0.00 0.00 0.00; O 0.51 1.05 0.31; O -0.33 -1.17 -0.40; Ga 1.29 -1.54 -1.28; Zn -0.33 -2.05 1.35; In 0.59 1.81 -1.78; O 0.71 -0.15 -2.60; In 2.33 0.32 1.36; O 0.98 -1.00 2.34; O -1.43 2.25 -1.07; O 2.81 -0.71 -0.51; Ga -2.64 0.83 -1.36; In -0.70 2.85 0.95; Zn -0.56 0.12 3.08; O -1.87 -1.25 2.40; O 1.80 -2.91 0.26", "imaginary_wavenumber_cm⁻¹": 1040}, "end": {"hydrogen_is": "a hydroxyl", "hydrogen": [{"nearest_O_Å": 0.967, "next_O_Å": 2.31, "between_those_O_Å": 3.22, "nearest_O's_metals": "Ga at 1.97 Å (5 O), Zn at 2.03 Å (4 O), In at 2.30 Å (6 O)", "Bader_charge_e": 0.58}]}, "end_over_the_start_eV": {"r²SCAN": -0.17, "HSE06": -0.18, "DD-PBE0": -0.18, "HISS": -0.19, "HSE06, relaxed": -0.19}, "barrier_eV": {"r²SCAN": 0.45, "HSE06": 0.51, "DD-PBE0": 0.52, "HISS": 0.64, "HSE06, relaxed": 0.51}, "barrier's_range_across_methods": {"eV": 0.18, "percent_of_their_mean": 35}, "zero-point_change_eV": -0.14, "rates": {"100 °C": {"prefactor_THz": 1100.0, "log10_of_the_rate_per_second": {"r²SCAN": 8.9, "HSE06": 8.2, "DD-PBE0": 8.0, "HISS": 6.4, "HSE06, relaxed": 8.1}, "range_in_decades": 2.5, "H's_rate_over_D's": 5.5}, "250 °C": {"prefactor_THz": 250.0, "log10_of_the_rate_per_second": {"r²SCAN": 10.0, "HSE06": 9.5, "DD-PBE0": 9.4, "HISS": 8.2, "HSE06, relaxed": 9.4}, "range_in_decades": 1.8, "H's_rate_over_D's": 3.2}, "400 °C": {"prefactor_THz": 120.0, "log10_of_the_rate_per_second": {"r²SCAN": 10.7, "HSE06": 10.3, "DD-PBE0": 10.2, "HISS": 9.3, "HSE06, relaxed": 10.2}, "range_in_decades": 1.4, "H's_rate_over_D's": 2.5}}}, {"hop": "the proton moves to another O", "saddles_on_the_way": 2, "H_moves_Å": [1.95], "film's_change": {"furthest_move": "In by 1.40 Å", "move_over_0.5_Å": "2 In, 6 O and 2 Ga", "bonds_broken": "5 In–O and 2 Ga–O", "bonds_made": "4 In–O and 1 Ga–O"}, "saddle": {"its_unstable_mode_moves_most": "H", "hydrogen": [{"nearest_O_Å": 1.242, "next_O_Å": 1.29, "between_those_O_Å": 2.53, "nearest_O's_metals": "Zn at 2.07 Å (5 O), In at 2.29 Å (6 O), In at 2.38 Å (5 O)", "Bader_charge_e": 0.6}], "atoms_within_3.5_Å_of_the_moving_H_xyz": "H 0.00 0.00 0.00; O -0.20 -0.38 -1.17; O 0.18 0.49 1.18; In -1.09 1.70 -1.52; Ga 0.50 -2.50 0.01; O 2.01 -1.59 0.61; O -2.36 1.45 0.13; O 0.34 2.78 -0.14; Ga 1.52 2.11 1.15; Zn 1.19 0.21 -2.58; O -1.28 -2.51 0.47; In 1.54 -0.54 2.51; In -1.26 2.04 1.83; O 2.47 1.10 -1.37; O 2.91 0.82 1.62; In -1.50 -1.97 -2.37; O 0.48 2.10 -2.74", "imaginary_wavenumber_cm⁻¹": 1250}, "end": {"hydrogen_is": "a hydroxyl", "hydrogen": [{"nearest_O_Å": 0.984, "next_O_Å": 2.02, "between_those_O_Å": 2.95, "nearest_O's_metals": "Zn at 2.05 Å (5 O), In at 2.28 Å (6 O), In at 2.31 Å (5 O)", "Bader_charge_e": 0.61}]}, "end_over_the_start_eV": {"r²SCAN": 0.37, "HSE06": 0.35, "DD-PBE0": 0.35, "HISS": 0.36, "HSE06, relaxed": 0.33}, "barrier_eV": {"r²SCAN": 0.69, "HSE06": 0.76, "DD-PBE0": 0.78, "HISS": 0.92, "HSE06, relaxed": 0.74}, "barrier's_range_across_methods": {"eV": 0.23, "percent_of_their_mean": 29}, "zero-point_change_eV": -0.18, "rates": {"100 °C": {"prefactor_THz": 110000.0, "log10_of_the_rate_per_second": {"r²SCAN": 7.7, "HSE06": 6.7, "DD-PBE0": 6.5, "HISS": 4.6, "HSE06, relaxed": 7.0}, "range_in_decades": 3.1, "H's_rate_over_D's": 6.0}, "250 °C": {"prefactor_THz": 20000.0, "log10_of_the_rate_per_second": {"r²SCAN": 9.6, "HSE06": 9.0, "DD-PBE0": 8.8, "HISS": 7.4, "HSE06, relaxed": 9.2}, "range_in_decades": 2.2, "H's_rate_over_D's": 3.5}, "400 °C": {"prefactor_THz": 8800.0, "log10_of_the_rate_per_second": {"r²SCAN": 10.7, "HSE06": 10.2, "DD-PBE0": 10.1, "HISS": 9.0, "HSE06, relaxed": 10.4}, "range_in_decades": 1.7, "H's_rate_over_D's": 2.6}}, "notes": ["Its prefactor is unusually large, as the modes are much softer at the saddle. The harmonic rate may be too high, or another of its saddles may limit it."]}, {"hop": "the proton moves to another O", "saddles_on_the_way": 2, "H_moves_Å": [4.19], "film's_change": {"furthest_move": "O by 0.97 Å", "move_over_0.5_Å": "3 O and 1 Ga", "bonds_broken": "1 In–O and 2 Zn–O", "bonds_made": "2 Ga–O"}, "saddle": {"its_unstable_mode_moves_most": "H", "hydrogen": [{"nearest_O_Å": 1.209, "next_O_Å": 1.23, "between_those_O_Å": 2.42, "nearest_O's_metals": "In at 2.19 Å (5 O), In at 2.22 Å (6 O), In at 2.30 Å (6 O)", "Bader_charge_e": 0.58}], "atoms_within_3.5_Å_of_the_moving_H_xyz": "H 0.00 0.00 0.00; O -0.39 -0.88 -0.73; O 0.54 1.00 0.48; Ga 1.41 0.85 -1.17; In -2.24 0.23 -0.42; In 1.21 -2.23 0.03; Zn -0.16 0.06 2.57; O -1.99 -0.49 1.63; O 1.17 -1.32 1.98; O 2.48 -0.73 -0.90; O 0.25 1.22 -2.54; O -1.74 2.30 -0.81; In -0.27 2.88 0.97; In -0.55 -0.73 -3.03; Zn -1.79 -2.43 1.70", "imaginary_wavenumber_cm⁻¹": 884}, "end": {"hydrogen_is": "a hydroxyl", "hydrogen": [{"nearest_O_Å": 0.983, "next_O_Å": 1.8, "between_those_O_Å": 2.77, "nearest_O's_metals": "Ga at 2.00 Å (6 O), In at 2.11 Å (6 O)", "Bader_charge_e": 0.6}]}, "end_over_the_start_eV": {"r²SCAN": -0.22, "HSE06": -0.24, "DD-PBE0": -0.23, "HISS": -0.22, "HSE06, relaxed": -0.23}, "barrier_eV": {"r²SCAN": 0.85, "HSE06": 0.88, "DD-PBE0": 0.89, "HISS": 1.0, "HSE06, relaxed": 0.89}, "barrier's_range_across_methods": {"eV": 0.14, "percent_of_their_mean": 16}, "zero-point_change_eV": -0.13, "other_saddles_that_slow_it": [{"over_r²SCAN's_highest_eV": {"r²SCAN": -0.02, "HSE06": -0.1, "DD-PBE0": -0.12, "HISS": -0.22}, "imaginary_wavenumber_cm⁻¹": 220, "zero-point_change_eV": -0.03, "prefactor_THz": {"100 °C": 65.0, "250 °C": 63.0, "400 °C": 63.0}}], "rates": {"100 °C": {"prefactor_THz": 170.0, "log10_of_the_rate_per_second": {"r²SCAN": 2.3, "HSE06": 2.4, "DD-PBE0": 2.2, "HISS": 0.8, "HSE06, relaxed": 2.2}, "range_in_decades": 1.6, "H's_rate_over_D's": 1.9}, "250 °C": {"prefactor_THz": 64.0, "log10_of_the_rate_per_second": {"r²SCAN": 5.4, "HSE06": 5.3, "DD-PBE0": 5.2, "HISS": 4.2, "HSE06, relaxed": 5.2}, "range_in_decades": 1.2, "H's_rate_over_D's": 1.9}, "400 °C": {"prefactor_THz": 37.0, "log10_of_the_rate_per_second": {"r²SCAN": 7.0, "HSE06": 7.0, "DD-PBE0": 6.9, "HISS": 6.1, "HSE06, relaxed": 6.9}, "range_in_decades": 0.9, "H's_rate_over_D's": 1.8}}, "notes": ["Its rates, and H's over D's (in r²SCAN), count the other saddle given too, while the barrier and the prefactor beside them are those of r²SCAN's highest alone. A height over it is from single points at both saddles, as the search left them, with spin tested only at a narrow gap. Relaxed HSE06 takes HSE06's."]}]}, {"charge": "−1", "start": {"hydrogen_is": "H on metal", "hydrogen": [{"nearest_O_Å": 2.319, "its_metals": "In at 1.91 Å (4 O), In at 1.92 Å (5 O)", "Bader_charge_e": -0.42}]}, "search": "22 relaxations at neighbouring places, 13 NEBs and 23 saddles", "ionising": "It can give electrons to the conduction band, as it becomes a hydroxyl. In r²SCAN the lowest such way found has its top 0.76 eV over the start. That is only an upper bound, and has no rate, since the band lies well over its true edge at this k-point. That way is lower than any hop that was found at this charge, so in r²SCAN it would probably ionise first.", "hops": [{"hop": "H moves among the metals", "saddles_on_the_way": 1, "H_moves_Å": [3.37], "film's_change": {"furthest_move": "O by 0.64 Å", "move_over_0.5_Å": "1 O", "bonds_made": "1 In–O"}, "saddle": {"its_unstable_mode_moves_most": "H", "hydrogen": [{"nearest_O_Å": 2.335, "its_metals": "In at 1.73 Å (4 O)", "Bader_charge_e": -0.36}], "atoms_within_3.5_Å_of_the_moving_H_xyz": "H 0.00 0.00 0.00; In -0.49 0.51 1.58; O 2.27 0.14 -0.53; O -0.47 -0.77 -2.16; O -1.77 1.53 0.05; Ga 1.22 -0.14 -2.01; O 1.01 -1.36 1.79; Ga 2.13 -1.51 0.32; In -0.24 2.65 -0.78; O 0.39 1.54 -2.55; Zn -2.89 0.28 -0.86; In -1.15 -2.50 -1.36; O 1.77 -2.36 -1.24; O -1.62 -0.78 2.88; O -0.76 -3.31 0.61", "imaginary_wavenumber_cm⁻¹": 298}, "end": {"hydrogen_is": "H on metal", "hydrogen": [{"nearest_O_Å": 2.448, "its_metals": "In at 1.85 Å (5 O), Zn at 2.06 Å (4 O)", "Bader_charge_e": -0.45}]}, "end_over_the_start_eV": {"r²SCAN": 0.36, "HSE06": 0.35, "DD-PBE0": 0.36, "HISS": 0.38, "HSE06, relaxed": 0.35}, "barrier_eV": {"r²SCAN": 0.77, "HSE06": 0.76, "DD-PBE0": 0.76, "HISS": 0.78, "HSE06, relaxed": 0.75}, "barrier's_range_across_methods": {"eV": 0.03, "percent_of_their_mean": 4}, "zero-point_change_eV": -0.01, "rates": {"100 °C": {"prefactor_THz": 13.0, "log10_of_the_rate_per_second": {"r²SCAN": 2.7, "HSE06": 2.8, "DD-PBE0": 2.8, "HISS": 2.5, "HSE06, relaxed": 2.9}, "range_in_decades": 0.4, "H's_rate_over_D's": 1.3}, "250 °C": {"prefactor_THz": 14.0, "log10_of_the_rate_per_second": {"r²SCAN": 5.7, "HSE06": 5.8, "DD-PBE0": 5.8, "HISS": 5.6, "HSE06, relaxed": 5.9}, "range_in_decades": 0.3, "H's_rate_over_D's": 1.2}, "400 °C": {"prefactor_THz": 14.0, "log10_of_the_rate_per_second": {"r²SCAN": 7.4, "HSE06": 7.5, "DD-PBE0": 7.4, "HISS": 7.3, "HSE06, relaxed": 7.5}, "range_in_decades": 0.2, "H's_rate_over_D's": 1.2}}}, {"hop": "H moves among the metals", "saddles_on_the_way": 1, "H_moves_Å": [2.23], "film's_change": {"furthest_move": "O by 1.31 Å", "move_over_0.5_Å": "1 O and 1 Ga", "bonds_broken": "1 Ga–O", "bonds_made": "2 In–O and 2 Ga–O"}, "saddle": {"its_unstable_mode_moves_most": "H", "hydrogen": [{"nearest_O_Å": 2.098, "its_metals": "In at 1.75 Å (4 O), In at 2.43 Å (6 O)", "Bader_charge_e": -0.32}], "atoms_within_3.5_Å_of_the_moving_H_xyz": "H 0.00 0.00 0.00; In -1.42 -0.92 0.46; O 0.63 -0.67 -1.88; In -1.06 0.97 -1.96; O 2.08 1.29 -0.30; O -1.26 2.15 -0.08; O -0.99 -0.16 2.32; Zn 0.57 2.70 -0.06; Ga 2.08 0.87 1.70; O -2.66 -0.16 -1.13; O -0.25 -2.86 0.38; Zn -1.18 1.70 2.15; Zn 2.45 -0.08 -1.74; Zn 1.35 -2.41 1.33; O 0.83 2.36 1.87; O 2.59 -0.96 1.48", "imaginary_wavenumber_cm⁻¹": 93}, "end": {"hydrogen_is": "H on metal", "hydrogen": [{"nearest_O_Å": 2.287, "its_metals": "Ga at 1.81 Å (5 O), In at 2.04 Å (5 O), Zn at 2.06 Å (4 O)", "Bader_charge_e": -0.47}]}, "end_over_the_start_eV": {"r²SCAN": 0.97, "HSE06": 1.04, "DD-PBE0": 1.05, "HISS": 1.17, "HSE06, relaxed": 1.03}, "barrier_eV": {"r²SCAN": 1.24, "HSE06": 1.26, "DD-PBE0": 1.28, "HISS": 1.4, "HSE06, relaxed": 1.26}, "barrier's_range_across_methods": {"eV": 0.16, "percent_of_their_mean": 13}, "zero-point_change_eV": -0.06, "rates": {"100 °C": {"prefactor_THz": 98.0, "log10_of_the_rate_per_second": {"HSE06": -3.1, "DD-PBE0": -3.3, "HISS": -5.0, "HSE06, relaxed": -3.0}, "range_in_decades": 1.9, "H's_rate_over_D's": 1.2}, "250 °C": {"prefactor_THz": 82.0, "log10_of_the_rate_per_second": {"HSE06": 1.7, "DD-PBE0": 1.6, "HISS": 0.4, "HSE06, relaxed": 1.8}, "range_in_decades": 1.4, "H's_rate_over_D's": 1.1}, "400 °C": {"prefactor_THz": 77.0, "log10_of_the_rate_per_second": {"HSE06": 4.4, "DD-PBE0": 4.3, "HISS": 3.4, "HSE06, relaxed": 4.4}, "range_in_decades": 1.1, "H's_rate_over_D's": 1.1}}, "notes": ["At the saddle, in r²SCAN, the highest filled level lies over the conduction edge or within 0.3 eV of it, so in a larger cell the band may take its electrons."]}]}], "note_on_the_runs": "A run of rough relaxations has up to four, with the time of all and the steps of the longest.", "run_times": ["rough r²SCAN relaxations of a search, in our DFT code, 11 runs (169 atoms): 145 to 478 s each on 8 vCPUs (AMD EPYC).", "rough r²SCAN bands, with their saddles and descents, in our DFT code, 38 runs (169 atoms): 216 to 2,708 s each on 8 vCPUs (AMD EPYC).", "r²SCAN saddle search and single point, in our DFT code, 6 runs (169 atoms): 297 to 390 s each on 8 vCPUs (AMD EPYC).", "single points in HSE06, DD-PBE0, HISS, with the search for lower states, in our DFT code, 10 runs (169 atoms): 38 to 98 s each on one H200.", "HSE06 saddle search and single point, in our DFT code, 5 runs (169 atoms): 30 to 37 s each on one H200.", "r²SCAN relaxation and single point, in our DFT code, 5 runs (169 atoms): 222 to 294 s each on 8 vCPUs (AMD EPYC).", "HSE06 relaxation and single point, in our DFT code, 5 runs (169 atoms): 25 to 38 s each on one H200.", "the whole cell's rough r²SCAN force constants, by finite differences, in our DFT code, 7 runs (169 atoms): 155 to 230 s each on one H200.", "the whole cell's rough r²SCAN force constants, by finite differences, in our DFT code, 2 runs (169 atoms): 181 to 211 s each on one H100.", "single points in r²SCAN, HSE06, DD-PBE0, HISS, with the search for lower states, in our DFT code, 4 runs (169 atoms): 41 to 47 s each on one H100."]}